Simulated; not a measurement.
{"formula": "YIr2P", "space_group": "I4_1/amd", "property": "optical response and colour of a metal", "method": {"name": "r²SCAN", "program": "dft", "known_error": "In our tests on 21 metals, its reflectance near 633 nm missed the measured one by 4 percentage points in the median, but by 19 to 28 in copper, TiN and AuAl₂, and in an earlier test by 38 in VN."}, "notes": ["The spectrum is that of independent particles, without local fields or spin–orbit coupling. The free electrons' damping isn't calculated, but taken as 0.1 eV. The transitions between bands are smeared by 0.1 eV, and their lifetimes, which would smooth peaks and dips, are left out.", "A reflectance is a flat surface's at normal incidence, and the colour is that of its mirror reflection in daylight. They and ε are means over polarisations. The film is free-standing and has that mean ε, and the sunlight is AM1.5G. The sphere is far smaller than the wavelength, and a value for a range is a mean over photon energy.", "The lowest plasmon is taken as the first energy at which ε₁ rises through zero with an ε₂ under 2, or under 5 if that zero is sharp. The strongest peak of energy loss can lie far higher. Over 8 eV ε₁ often grazes zero, so the plasmon can be many eV wide, and another zero could have counted. Its energy hasn't been tested against measurement."], "values": {"unscreened_plasma_energy_of_free_electrons_eV": 2.96, "least_unscreened_plasma_energy_over_polarisations_eV": 2.2, "polarisation_of_plasmon_and_onset": "across c", "lowest_plasmon_eV": 19.46, "interband_onset_eV": null, "reflectance_percent": {"450 nm": 49, "550 nm": 51, "633 nm": 50, "650 nm": 51}, "permittivity_at_633_nm": {"ε1": 5.6, "ε2": 21}, "interband_ε2": {"0.5 eV": 33, "0.75 eV": 28, "1 eV": 21, "1.25 eV": 25, "1.5 eV": 21, "2 eV": 20, "3 eV": 14, "5 eV": 8.9}, "colour_CIELAB": {"L*": 77, "a*": -3, "b*": 2, "C*": 4}, "sunlight_absorbed_by_an_opaque_piece_percent": 48, "daylight_through_a_10_nm_film_percent": 21, "width_of_hyperbolic_range_eV": 0.0, "absorption_of_a_small_sphere_in_water_um2_per_um3": {"400 to 700 nm": 13, "700 to 1350 nm": 4.7}, "mean_interband_ε2_from_800_to_2500_nm": 25}, "structure": {"origin_choice": 2, "cell": {"a": 3.966, "c": 35.092}, "sites": [["Y", "8e", 0, 0.25, 0.0503], ["Ir", "4a", 0, 0.75, 0.125], ["Ir", "4b", 0, 0.25, 0.375], ["Ir", "8e", 0, 0.25, 0.2272], ["P", "8e", 0, 0.25, 0.1633]], "relaxed_in": "r²SCAN", "starting_structure": "a calculated one, made by putting other elements into a structure from the Materials Project or the Crystallography Open Database and relaxing it with the learned potential PET-OMat"}, "ground_state": {"method": "r²SCAN", "program": "dft", "energy_above_hull_meV_per_atom": 0, "magnetic_order": "none"}, "notes_on_the_results": {"notes": ["The free electrons' plasma energy is 2.96 eV (3.3 across c and 2.2 along c). The plasmon is given for light polarised across c, where the crystal conducts best. That polarisation's ε₁ first rises through zero at 0.90 eV, but with an ε₂ of 22 that is too damped to count as a plasmon. The lowest zero that is sharp, or has little loss, is the plasmon at 19.46 eV.", "For light polarised across c, the ε₂ of the transitions between bands is already over 1 at 0.3 eV, the lowest energy that is looked at, so no onset is given. A clear window, in which it stays under 1 just above the plasmon, is looked for only where the plasmon lies under 5 eV.", "At 633 nm, depending on the polarisation, it reflects 47% across c and 56% along c, a contrast of 9 points.", "The absorption of a small sphere of it in water has no strong, clear peak between 0.5 and 5 eV, but rises to 48 μm² per μm³ by 5 eV. The sphere's plasmon needs ε₁ near −3.5 and a small ε₂.", "From 3.41 eV to 4.50 eV, ε₁ is negative for one polarisation and positive for another, and that is the widest of several such stretches. But to count as hyperbolic it has to be larger in size than ε₂ in both, and no such range is 0.05 eV wide. Within that stretch it comes nearest at 4.16 eV, where ε is 2.2 + 10i across c and −1.5 + 10i along c."]}, "run_times": {"this_property": ["r²SCAN single point with independent-particle optics (16 atoms, 256 k-points, 128-point k-mesh for the optics, 246 bands, k·p interpolation between the k-points): 3.6 min on 4 vCPUs (AMD EPYC)."]}}